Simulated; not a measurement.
{"material": "amorphous SiO₂/largely crystalline HfO₂ with an oxide layer of 75% Sc and 25% Ga", "family": "dipole layers between amorphous silica and largely crystalline hafnia", "design": {"dopant": "Ga", "codopant": "Sc", "share": 75}, "added_cations_1e14_per_cm2": {"Ga": 1.81, "Sc": 5.44}, "method": "Learned potentials made this structure. NEP89 quenched the two films, and PET-MAD relaxed them, and then, with every mass set to 25 u, melted the middle of the stack at 5000 K, held it at 3200 K for 4.5 ps, cooled it to 1400 K in 9 ps and then to 100 K, and relaxed it. r²SCAN at 500 eV (PAW, Γ point, dipole correction) then relaxed it for up to 12 steps, towards 0.12 eV/Å. Atoms tagged 0 stayed where the potentials put them, and those tagged 2 moved as one body. The undoped stacks' and crystalline oxides' values were calculated beforehand in the DFT code, with the same PAW files. A threshold shift is the vacuum step of a blank, which is the same stack with a layer of HfO₂, less this stack's.", "check_against_measurements": "This method missed its check: for six elements, differences between mean shifts were 0.32 V off, where 0.25 was allowed and predicting no change gives 0.44. That supports a large change's direction, and not its size. The other quantities are unchecked. No measured shift was compared for Ga. Measured with Sc alone, in other stacks: −0.05 V for a whole film of its oxide, with fixed charge taken out (Adachi et al., ECS Transactions 11(4), 157, 2007).", "limits": "There is no silicon channel, gate metal or fixed charge, and the layer was put at the interface by hand. The potentials have no explicit long-range electrostatics. PET-MAD's energies favour large dipoles more than r²SCAN's do, so it probably exaggerates differences between layers. The slab's free faces can set its gap. The melt's height is fixed by an assumed volume for each oxide, which the added thickness mostly repeats.", "note": "This is one small glass. Its step scatters from glass to glass by 0.6 to 1.2 V, depending on the layer, so only the mean of many is a prediction. A state's shares are as the DFT code divides it among the atoms, and another division would give other shares.", "zero_of_the_shifts": "The blank only adds HfO₂ to HfO₂, which should shift nothing, yet its vacuum step lies 0.26 ± 0.05 V from that of the stack with no layer, for an unknown cause. So the zero of these shifts is unsure by about that much, and those from the blank were mostly more negative than the measured ones. This layer's mean shift is negative from the blank and positive from the stack with no layer, so the calculation doesn't show which way it moves a threshold.", "threshold_shift_of_all_cells_V": {"mean": -0.206, "standard_error": 0.065, "cells": 125, "mean_from_the_stack_with_no_layer": 0.062}, "r2SCAN": {"vacuum_step_hafnia_less_silica_eV": -2.056, "slab_gap_eV": 4.198, "highest_filled_state_shares": {"O": 0.95, "Si": 0.01, "Hf": 0.03, "Ga": 0.0, "Sc": 0.01}, "lowest_empty_state_shares": {"O": 0.39, "Si": 0.0, "Hf": 0.6, "Ga": 0.0, "Sc": 0.0}, "threshold_shift_V": 0.761, "largest_force_left_eV_per_angstrom": 0.102, "dopants": {"Ga": {"effective_coordination_number": 4.35, "oxygen_bond_angstrom": 1.885, "share_of_its_oxygens_on_Si": 0.11, "share_of_its_oxygens_on_Hf": 1.0}, "Sc": {"effective_coordination_number": 4.72, "oxygen_bond_angstrom": 2.079, "share_of_its_oxygens_on_Si": 0.26, "share_of_its_oxygens_on_Hf": 0.7}}, "Si_O_Si_bridges": 43, "oxygens_on_one_Si": 10, "O_O_bonds": 0}, "structure_from_the_learned_potentials": {"cell_angstrom": [10.5, 10.5, 28.0], "elements": "O O Si O O O O Si O O O Si O O O Si O Si Si O O O O O O O Si O Si Si O O O Si O O Si O Si O Si O O O O Si O O Si O Si O O O O Si O O Si O O Si Si O O Si Si O Si Si O O O O Hf O O O O O O O O O Hf Hf O Hf Hf O O Hf O Hf O O O Hf O Hf Hf O O O O O O Hf Hf O O O Hf Hf O O Hf O Hf O O Hf O O O Hf O O O O Hf Hf O Hf O O O Hf O O O O Hf Hf Ga Sc O O Sc O Sc Sc O O O Sc O O O O O O Ga Sc", "tags": "10001001100001100100101100100110101011111001100111110011100001001111001122121112221222121112211211212121222122111212121122221221111222112111212111111111111111111111", "positions_angstrom": [[6.339, 9.042, 9.795], [10.329, 9.98, 5.36], [3.38, 1.358, 6.063], [6.757, 5.049, 8.256], [0.873, 9.37, 9.775], [6.169, 8.656, 5.559], [4.841, 9.188, 7.742], [2.24, 8.882, 10.516], [4.978, 3.811, 13.138], [3.032, 5.545, 5.134], [8.821, 7.913, 5.436], [7.364, 7.682, 6.103], [7.902, 3.769, 6.288], [8.56, 7.842, 10.374], [3.281, 2.061, 10.367], [0.332, 0.782, 6.178], [10.494, 8.426, 7.468], [4.228, 2.065, 9.06], [10.331, 9.633, 8.557], [9.469, 2.91, 8.284], [8.982, 3.721, 10.706], [4.723, 3.605, 8.884], [4.454, 6.079, 9.417], [5.335, 0.893, 9.311], [10.488, 4.592, 6.58], [1.016, 7.548, 5.169], [10.17, 3.536, 9.601], [3.54, 8.05, 5.797], [9.413, 3.357, 6.723], [3.318, 6.056, 10.599], [8.824, 4.793, 13.054], [0.295, 0.471, 7.781], [0.812, 2.646, 10.308], [10.304, 8.426, 5.838], [2.252, 9.298, 12.064], [1.853, 0.997, 5.742], [9.484, 0.6, 13.124], [1.114, 4.588, 17.226], [6.116, 2.953, 13.984], [0.407, 0.183, 13.869], [2.198, 3.058, 11.056], [9.912, 2.078, 5.856], [6.963, 6.157, 5.799], [6.097, 4.88, 10.974], [0.582, 4.792, 9.006], [3.625, 4.202, 5.901], [1.872, 6.428, 7.3], [10.418, 7.698, 12.424], [7.752, 8.577, 9.148], [3.635, 9.472, 9.951], [5.582, 4.89, 9.393], [2.038, 2.927, 12.631], [3.558, 1.579, 7.67], [3.666, 2.724, 5.211], [5.61, 1.524, 14.545], [5.025, 9.795, 9.212], [8.324, 0.378, 14.181], [4.324, 0.111, 5.596], [2.386, 6.914, 5.816], [5.187, 4.408, 6.268], [7.48, 7.823, 7.702], [9.021, 8.389, 11.863], [4.714, 9.126, 6.14], [2.556, 3.998, 7.124], [9.276, 10.025, 11.899], [8.669, 3.401, 12.294], [5.383, 5.219, 12.441], [5.961, 6.125, 13.691], [6.7, 4.818, 6.645], [1.29, 4.928, 7.536], [8.014, 7.835, 12.986], [8.758, 9.829, 8.874], [6.4, 5.586, 22.801], [1.15, 8.34, 21.041], [6.379, 2.975, 17.521], [1.142, 5.612, 20.849], [6.446, 1.663, 19.081], [2.571, 1.928, 15.48], [10.026, 4.482, 19.235], [4.654, 8.341, 21.029], [4.653, 0.366, 20.844], [6.401, 0.335, 22.797], [6.418, 4.354, 19.256], [2.898, 5.587, 22.795], [9.903, 9.459, 21.338], [8.149, 1.622, 22.434], [2.943, 4.496, 19.078], [8.149, 6.871, 22.431], [0.947, 0.42, 18.785], [1.565, 2.164, 18.042], [1.46, 7.204, 16.904], [4.65, 1.624, 22.428], [4.649, 3.09, 21.038], [4.796, 0.382, 18.744], [8.167, 9.389, 16.953], [9.9, 8.024, 22.866], [6.528, 6.545, 17.999], [7.997, 0.259, 18.582], [6.398, 8.027, 22.853], [4.781, 5.774, 18.758], [4.65, 6.876, 22.422], [5.307, 9.434, 14.437], [6.398, 2.776, 22.862], [9.619, 1.586, 18.63], [1.146, 3.087, 21.038], [9.897, 5.582, 22.801], [8.156, 8.336, 21.04], [9.866, 8.391, 16.961], [9.895, 4.206, 21.331], [9.897, 2.774, 22.858], [0.035, 2.386, 15.682], [9.849, 9.582, 19.166], [8.188, 5.6, 18.71], [2.897, 4.208, 21.331], [2.441, 9.71, 15.202], [2.904, 8.026, 22.852], [1.264, 8.736, 13.668], [9.904, 0.334, 22.81], [9.175, 6.492, 14.031], [3.235, 7.06, 18.632], [2.898, 2.776, 22.858], [2.903, 9.459, 21.327], [8.156, 0.36, 20.853], [4.651, 5.611, 20.845], [8.24, 4.037, 17.416], [1.148, 1.623, 22.43], [2.905, 0.335, 22.795], [4.596, 9.9, 16.986], [7.32, 1.283, 16.834], [6.352, 9.626, 19.208], [10.13, 3.152, 17.516], [6.4, 4.208, 21.332], [8.147, 3.083, 21.038], [1.147, 6.873, 22.43], [4.842, 4.525, 17.185], [9.793, 6.863, 18.338], [8.148, 5.611, 20.849], [1.284, 5.93, 18.668], [4.46, 2.003, 17.467], [4.61, 7.125, 15.947], [1.146, 0.364, 20.849], [2.841, 10.036, 19.087], [6.407, 9.459, 21.327], [2.98, 3.402, 17.084], [1.787, 6.075, 15.404], [4.074, 0.431, 15.291], [10.267, 8.081, 15.031], [2.797, 4.508, 15.366], [3.316, 8.305, 16.953], [2.291, 7.255, 10.388], [6.279, 5.824, 15.82], [6.99, 10.361, 15.375], [9.692, 2.166, 12.701], [8.148, 6.498, 15.724], [2.652, 4.602, 10.713], [1.317, 3.453, 14.33], [2.548, 7.279, 14.189], [6.516, 3.789, 15.342], [7.244, 2.791, 12.799], [0.57, 10.1, 16.951], [0.397, 5.326, 14.493], [4.151, 6.26, 12.03], [1.08, 0.744, 15.547], [4.576, 7.681, 13.994]]}, "structure_after_r2SCAN": {"cell_angstrom": [10.5, 10.5, 28.0], "elements": "O O Si O O O O Si O O O Si O O O Si O Si Si O O O O O O O Si O Si Si O O O Si O O Si O Si O Si O O O O Si O O Si O Si O O O O Si O O Si O O Si Si O O Si Si O Si Si O O O O Hf O O O O O O O O O Hf Hf O Hf Hf O O Hf O Hf O O O Hf O Hf Hf O O O O O O Hf Hf O O O Hf Hf O O Hf O Hf O O Hf O O O Hf O O O O Hf Hf O Hf O O O Hf O O O O Hf Hf Ga Sc O O Sc O Sc Sc O O O Sc O O O O O O Ga Sc", "tags": "10001001100001100100101100100110101011111001100111110011100001001111001122121112221222121112211211212121222122111212121122221221111222112111212111111111111111111111", "positions_angstrom": [[6.34, 9.032, 9.802], [10.329, 9.98, 5.36], [3.38, 1.358, 6.063], [6.757, 5.049, 8.256], [0.891, 9.364, 9.76], [6.169, 8.656, 5.559], [4.841, 9.188, 7.742], [2.256, 8.838, 10.467], [4.924, 3.666, 12.968], [3.032, 5.545, 5.134], [8.821, 7.913, 5.436], [7.364, 7.682, 6.103], [7.902, 3.769, 6.288], [8.489, 7.686, 10.296], [3.315, 2.01, 10.339], [0.332, 0.782, 6.178], [10.494, 8.426, 7.468], [4.262, 2.053, 9.04], [10.331, 9.633, 8.557], [9.469, 2.91, 8.284], [8.999, 3.681, 10.682], [4.723, 3.605, 8.884], [4.461, 6.066, 9.368], [5.375, 0.886, 9.28], [10.488, 4.592, 6.58], [1.016, 7.548, 5.169], [10.184, 3.534, 9.577], [3.54, 8.05, 5.797], [9.413, 3.357, 6.723], [3.3, 6.003, 10.517], [8.598, 4.552, 13.053], [0.295, 0.471, 7.781], [0.83, 2.599, 10.204], [10.304, 8.426, 5.838], [2.267, 9.14, 12.042], [1.853, 0.997, 5.742], [9.416, 0.416, 12.987], [0.992, 4.293, 17.008], [6.029, 2.727, 13.771], [0.342, -0.036, 13.693], [2.205, 3.002, 10.966], [9.912, 2.078, 5.856], [6.963, 6.157, 5.799], [6.124, 4.845, 10.923], [0.572, 4.809, 9.004], [3.625, 4.202, 5.901], [1.872, 6.428, 7.3], [10.344, 7.481, 12.284], [7.739, 8.55, 9.138], [3.64, 9.478, 9.94], [5.586, 4.882, 9.364], [2.004, 2.834, 12.525], [3.558, 1.579, 7.67], [3.666, 2.724, 5.211], [5.489, 1.311, 14.324], [5.037, 9.791, 9.21], [8.255, 0.216, 14.039], [4.324, 0.111, 5.596], [2.386, 6.914, 5.816], [5.187, 4.408, 6.268], [7.48, 7.823, 7.702], [8.949, 8.2, 11.781], [4.714, 9.126, 6.14], [2.556, 3.998, 7.124], [9.192, 9.833, 11.781], [8.567, 3.21, 12.192], [5.352, 5.098, 12.354], [5.908, 5.969, 13.625], [6.7, 4.818, 6.645], [1.29, 4.928, 7.536], [7.948, 7.663, 12.922], [8.765, 9.795, 8.91], [6.299, 5.234, 22.541], [1.048, 7.988, 20.78], [6.274, 2.691, 17.265], [1.04, 5.261, 20.589], [6.359, 1.364, 18.844], [2.462, 1.676, 15.271], [9.908, 4.154, 19.002], [4.552, 7.99, 20.768], [4.551, 0.015, 20.583], [6.299, -0.016, 22.536], [6.298, 4.036, 18.997], [2.796, 5.236, 22.534], [9.801, 9.108, 21.078], [8.047, 1.271, 22.173], [2.85, 4.162, 18.833], [8.047, 6.52, 22.17], [0.848, 0.124, 18.537], [1.468, 1.86, 17.815], [1.336, 6.946, 16.729], [4.548, 1.273, 22.167], [4.547, 2.739, 20.778], [4.717, 0.104, 18.49], [8.056, 9.114, 16.718], [9.798, 7.673, 22.605], [6.405, 6.273, 17.838], [7.888, -0.035, 18.334], [6.296, 7.676, 22.592], [4.657, 5.479, 18.524], [4.548, 6.525, 22.162], [5.214, 9.206, 14.212], [6.296, 2.426, 22.602], [9.53, 1.266, 18.424], [1.044, 2.736, 20.777], [9.796, 5.231, 22.541], [8.054, 7.985, 20.78], [9.745, 8.104, 16.814], [9.794, 3.855, 21.07], [9.795, 2.424, 22.598], [-0.09, 2.104, 15.489], [9.759, 9.242, 18.902], [8.084, 5.302, 18.455], [2.795, 3.856, 21.07], [2.362, 9.426, 15.074], [2.802, 7.675, 22.591], [1.162, 8.491, 13.534], [9.802, -0.017, 22.549], [9.045, 6.262, 13.955], [3.096, 6.74, 18.454], [2.796, 2.425, 22.597], [2.801, 9.108, 21.066], [8.054, 0.01, 20.592], [4.55, 5.26, 20.585], [8.139, 3.734, 17.187], [1.047, 1.272, 22.169], [2.803, -0.016, 22.534], [4.546, 9.657, 16.734], [7.214, 1.0, 16.608], [6.252, 9.318, 18.954], [10.015, 2.845, 17.318], [6.298, 3.857, 21.072], [8.045, 2.732, 20.778], [1.045, 6.522, 22.169], [4.746, 4.27, 16.923], [9.701, 6.554, 18.181], [8.046, 5.26, 20.588], [1.167, 5.631, 18.445], [4.359, 1.744, 17.259], [4.465, 6.912, 15.816], [1.044, 0.013, 20.588], [2.748, 9.671, 18.78], [6.305, 9.108, 21.067], [2.88, 3.129, 16.855], [1.691, 5.833, 15.226], [3.977, 0.174, 15.038], [10.162, 7.842, 14.885], [2.678, 4.266, 15.178], [3.175, 8.11, 16.838], [2.295, 7.213, 10.292], [6.144, 5.593, 15.678], [6.896, 10.087, 15.154], [9.626, 1.992, 12.578], [8.071, 6.238, 15.684], [2.646, 4.546, 10.624], [1.146, 3.233, 14.171], [2.42, 7.01, 13.998], [6.444, 3.543, 15.134], [7.138, 2.523, 12.571], [0.442, 9.832, 16.723], [0.267, 5.113, 14.338], [4.127, 6.157, 11.959], [0.995, 0.499, 15.367], [4.435, 7.472, 13.854]]}, "run_times": ["melt and quench of 2 cells with the learned potential PET-MAD, 64 runs (164 atoms): 4,152 to 5,146 s each on 4 vCPUs (AMD EPYC).", "r²SCAN relaxation, 127 runs (164 atoms): 97 to 1,127 s each on 16 vCPUs (AMD EPYC, Intel Xeon).", "HSE06 single point, 4 runs (164 atoms): 407 to 981 s each on 16 vCPUs (AMD EPYC, Intel Xeon)."]}